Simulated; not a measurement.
{"step": "Hf(NH2)Cp2Cl* → HfCp2Cl* + NH2*", "abbreviations": {"Cp": "cyclopentadienyl, C5H5"}, "face": "HfN(100)", "about": "Part of a network of reactions for the thermal atomic layer deposition of HfN on itself. The slab was cut from the crystal at rev-vdW-DF2's lattice (a = 4.529 Å), and is 6.9 Å thick, with its lowest 50% of atoms held and Hf and N outermost. In rev-vdW-DF2 it had the lowest surface energy of 6 endings with the film's own formula, of 6 low-index faces that aren't polar, each in its smallest cell. In rev-vdW-DF2's tests of this slab with Cl, CO and an adatom, a finer k-mesh than the energies' moved an energy of adsorption by up to 0.02 eV (1.1%), a wider cell (where the site was the same) by 0.01 eV (0.6%), and more held layers by 0.07 eV (3.0%), where the percentages are of those energies' mean size. Its low work function can bring the program's warning of density in the vacuum, but 7.5 Å more vacuum moved the energies of NH₃, NH₂ and Br by at most 0.001 eV (0.1% of their binding). Vibrations are taken on a rigid slab, so by the reduced mass the stretch of a bond to one of its N, other than H's, can be a quarter or more too low.", "method": "Plane-wave PAW DFT in our DFT code. rev-vdW-DF2 made the structures and vibrations, from starts that learned potentials proposed, and r²SCAN+rVV10, optB88-vdW and RPBE are single points on those structures. optB88-vdW is close kin to rev-vdW-DF2, so their agreement shows little, and RPBE has no dispersion, so it binds large fragments too weakly. A star marks what is adsorbed. Each fragment is alone in its cell on a clean face, where a film that grows is crowded and rough. Energies are electronic, with no zero-point energy unless they say so. The slab is Hf60N60, with its lowest 60 atoms held, in a cell of 1.54 nm² by 27.5 Å, with a dipole correction. Its k-mesh is 2×2 shifted for structures and 3×3 shifted for energies, which are extrapolated from a Gaussian smearing of 0.2 eV. Each energy had a search for lower electronic states. rev-vdW-DF2's also tested for a magnet, and the other methods have spin only where it found one. Wavenumbers are with the slab held still, so by the reduced mass the stretch of a bond to one of its atoms is too low, by up to about half where that atom is much the lighter. Reactants and products are each at their lowest found, and apart, from runs that aren't among those timed here. Atoms count as bonded within 1.22 times the sum of their covalent radii plus 0.1 Å, and hollows of different stacking aren't told apart.", "search": "The learned potential PET-MAD began 18 scans and 40 guesses with the bonds half made, and refined the lowest, which it also tried at 24 other places. Another learned potential climbed from 32 copies of the lowest tops. A second search began from a low pose of Hf(NH2)Cp2Cl* that DFT had relaxed, and DFT also tried pulling that apart. DFT tried 3 of the lowest paths, and a lower one may exist. Moves between sites and conformers are taken to be faster than the step. One calculator jumped between all these structures, which is the likely cause of any warning on its trajectory's energy.", "known_errors": ["Against 15 barriers of small molecules on Ru, Rh, Ir and NiAl, derived from measurements (three are those of functionals that match molecular beams, one of them RPBE), the mean absolute error was 0.41 eV (46% of the mean size) in rev-vdW-DF2, 0.50 (55%) in r²SCAN+rVV10, 0.35 (39%) in optB88-vdW and 0.16 (18%) in RPBE. On average rev-vdW-DF2 put the 7 from the gas 0.56 eV (77%) too low, the 5 splittings on the surface 0.29 eV (31%) too low and the 3 recombinations 0.28 eV (22%) too high. In rev-vdW-DF2, 29 differences between them of over 0.2 eV (0.87 on average) were 58% off, and 86% had the right sign. So rev-vdW-DF2 missed our pass mark (0.2 eV and 25%, with differences under 50% off and 85% right in sign). RPBE met it. Trends between faces are barely tested. No measured case had a halogen, a precursor or a large ligand, or was on Mo or a silicide.", "In all 26 whole reactions that were checked against tabulated enthalpies (of metal halides, carbonyls and RuO₄), all four methods put the way from the gaseous precursor to the film too far uphill, by a mean 1.6 to 1.9 eV a molecule (47% to 57% of the mean size). Their spread doesn't show this error, and how it's shared among the steps is unknown.", "A random 162 steps were searched again on PET-MAD alone, about three times as hard and from another seed. In rev-vdW-DF2 its top was over 0.1 eV lower (about 14% of a typical barrier) in 24, and that much higher in 11. Only 10 of the lower ones were converged saddles that lead to the products, and those were at most 0.5 eV lower.", "As a test of the program alone, VASP made r²SCAN+rVV10 single points on the same structures for 1099 steps of smaller fragments without spin. Its barriers differed from our DFT code's by a mean 0.004 eV (0.6% of their mean size), and by at most 0.03."], "outcome": "The top is a saddle that was converged on DFT's forces, with a negative curvature along its mode. DFT relaxations from its two sides gave the structures before and after it. Those could stop at 0.05 eV/Å, so either may be a shelf and no true minimum.", "top_above_the_reactants_eV": {"rev-vdW-DF2": 0.83, "r²SCAN+rVV10": 0.79, "optB88-vdW": 0.81, "RPBE": 0.89, "range": "0.10 eV, 12% of their mean size (0.04 eV without RPBE)"}, "reaction_energy_eV": {"rev-vdW-DF2": 0.5, "r²SCAN+rVV10": 0.42, "optB88-vdW": 0.5, "RPBE": 0.45, "range": "0.08 eV, 17% of their mean size (0.08 eV without RPBE)", "signs": "agree"}, "rates": {"about": "By transition-state theory, at kT/h over the highest in free energy of the top and the two sides, with no tunnelling, diffusion or count of equivalent paths. Where two fragments meet, a constant is per site, and is to be multiplied by both coverages. The adsorbate's atoms vibrate harmonically on a rigid slab, with imaginary modes and those under 50 cm⁻¹ raised to that, which understates the entropy of what is loosely bound.", "°C": [200, 300, 400], "forward": {"rev-vdW-DF2_zero_point_change_to_the_top_eV": -0.07, "rev-vdW-DF2_prefactor_over_the_top_at_300_°C_per_s": "3.2e+12", "log10_rate_constant_per_s": {"rev-vdW-DF2": [4.5, 5.9, 6.9], "r²SCAN+rVV10": [4.9, 6.2, 7.2], "optB88-vdW": [4.6, 6.0, 7.0], "RPBE": [3.8, 5.4, 6.5], "range": [1.1, 0.8, 0.7], "range_without_RPBE": [0.4, 0.3, 0.3]}}, "backward": {"rev-vdW-DF2_zero_point_change_to_the_top_eV": 0.0, "rev-vdW-DF2_prefactor_over_the_top_at_300_°C_per_s": "2.5e+12", "log10_rate_constant_per_s": {"rev-vdW-DF2": [8.9, 9.6, 10.0], "r²SCAN+rVV10": [8.5, 9.2, 9.7], "optB88-vdW": [9.0, 9.6, 10.1], "RPBE": [7.7, 8.6, 9.1], "range": [1.3, 1.0, 1.0], "range_without_RPBE": [0.5, 0.4, 0.4]}}}, "in_rev-vdW-DF2": {"apart": {"Hf(NH2)Cp2Cl*": "Hf to 4 Hf and 1 N; C to 1 Hf (×2); Cl to 1 Hf; N to 1 Hf", "HfCp2Cl*": "Hf to 4 Hf and 1 N; C to 1 Hf (×3); Cl to 1 Hf", "NH2*": "N to 2 Hf"}, "along_the_path": {"before": {"eV_against_the_top_on_the_structures_mesh": -0.82, "parting_Hf1–N23_Å": 2.22, "bonded": "Hf to 4 Hf and 1 N; C to 1 Hf (×2); Cl to 1 Hf; N to 1 Hf"}, "top": {"eV_against_the_top_on_the_structures_mesh": 0.0, "parting_Hf1–N23_Å": 2.94, "bonded": "Hf to 4 Hf and 1 N; C to 1 Hf (×3); Cl to 1 Hf; N to 2 Hf"}, "after": {"eV_against_the_top_on_the_structures_mesh": -0.31, "parting_Hf1–N23_Å": 3.85, "bonded": "Hf to 4 Hf and 1 N; C to 1 Hf (×3); Cl to 1 Hf; N to 2 Hf"}}, "at_the_top": {"bonds_to_the_slab_Å": {"Hf1–N(s)": [2.27], "Hf1–Hf(s)": [3.07, 3.11, 3.39, 3.43], "C10–Hf(s)": [2.86], "C16–Hf(s)": [2.76], "C18–Hf(s)": [2.38], "Cl22–Hf(s)": [2.57], "N23–Hf(s)": [2.26, 2.71]}, "own_bonds_Å": {"Hf1–C2": 2.56, "Hf1–C4": 2.51, "C2–C4": 1.41, "Hf1–C6": 2.45, "C4–C6": 1.43, "Hf1–C8": 2.45, "C6–C8": 1.43, "Hf1–C10": 2.51, "C2–C10": 1.42, "C8–C10": 1.44, "C12–C14": 1.41, "C14–C16": 1.42, "Hf1–C18": 2.54, "C16–C18": 1.49, "Hf1–H19": 2.06, "C18–H19": 1.2, "C12–C20": 1.42, "C18–C20": 1.48, "Hf1–Cl22": 2.59}, "bader_charge_e": -1.5, "bader_charges_e": {"Hf1": 1.65, "C2": -0.1, "C4": -0.15, "C6": -0.17, "C8": -0.19, "C10": -0.28, "C12": -0.12, "C14": -0.12, "C16": -0.21, "C18": -0.45, "C20": -0.18, "Cl22": -0.72, "N23": -1.26}, "work_function_eV": {"clean": 2.87, "with_it": 2.92}, "d_band_centre_of_the_bonded_atoms_when_clean_eV": 1.44, "largest_move_of_a_slab_atom_Å": 0.23, "wavenumbers_cm-1": "191i 50 65 81 95 106 122 133 145 162 184 186 210 213 239 253 263 279 289 298 392 474 566 578 581 590 605 626 689 696 726 744 757 784 787 796 796 827 828 851 864 887 913 963 991 1032 1037 1041 1050 1064 1096 1105 1199 1229 1243 1330 1348 1359 1382 1384 1399 1409 1482 1950 2975 3052 3081 3095 3105 3116 3130 3141 3154 3353 3462", "structure_Å": "Hf1 0.00 0.00 2.26; C2 2.05 -0.35 3.75; H3 2.80 0.43 3.84; C4 0.89 -0.47 4.56; H5 0.62 0.18 5.39; C6 0.16 -1.60 4.10; H7 -0.76 -1.98 4.54; C8 0.86 -2.17 3.00; H9 0.62 -3.09 2.48; C10 2.04 -1.38 2.77; H11 2.93 -1.70 2.21; C12 -3.53 3.30 2.59; H13 -3.85 4.32 2.80; C14 -4.37 2.16 2.58; H15 -5.44 2.15 2.79; C16 -3.57 1.01 2.39; H17 -3.93 0.00 2.64; C18 -2.13 1.39 2.35; H19 -1.52 0.95 3.28; C20 -2.20 2.88 2.40; H21 -1.32 3.49 2.58; Cl22 1.17 2.29 2.53; N23 -2.13 -1.99 1.92; H24 -1.96 -2.74 2.60; H25 -2.61 -1.24 2.43; Hf(s) -1.71 1.31 0.01; Hf(s) 1.47 2.05 -0.01; Hf(s) -0.92 -1.88 0.01; Hf(s) 2.27 -1.10 -0.06; N(s) 0.26 0.09 0.01; Hf(s) -4.74 0.53 -0.06; Hf(s) -3.91 -2.60 -0.03"}}, "notes": ["Whatever has over nine atoms other than H is in a wider cell than the rest. Each energy is taken against its own cell's clean slab."], "run_times": ["a search for a fragment's poses with the learned potential PET-MAD (145 atoms): 1,797 s on 16 vCPUs (Intel Xeon).", "a search for a step's saddles with the learned potential PET-MAD, 2 runs (145 atoms): 1,206 to 1,548 s each on 16 vCPUs (AMD EPYC).", "rev-vdW-DF2 search for a saddle and its ends in our DFT code, with the learned potential PET-MAD choosing the steps, 3 runs (145 atoms): 2,234 to 10,649 s each on 16 vCPUs (AMD EPYC, Intel Xeon).", "rev-vdW-DF2 relaxation of a slab in our DFT code (120 atoms): 125 s on 16 vCPUs (AMD EPYC).", "a run of our DFT code that needed more memory, 2 runs (120 to 145 atoms): 232 to 345 s each on 16 vCPUs (AMD EPYC).", "rev-vdW-DF2 single point on a slab in our DFT code, with a search for lower electronic states, 2 runs (120 to 145 atoms): 828 to 1,102 s each on 32 vCPUs (Intel Xeon).", "r²SCAN+rVV10 single point on a slab in our DFT code, with a search for lower electronic states, 2 runs (120 to 145 atoms): 856 to 994 s each on 16 vCPUs (Intel Xeon).", "optB88-vdW single point on a slab in our DFT code, with a search for lower electronic states, 2 runs (120 to 145 atoms): 231 to 323 s each on 16 vCPUs (AMD EPYC, Intel Xeon).", "RPBE single point on a slab in our DFT code, with a search for lower electronic states, 2 runs (120 to 145 atoms): 226 to 256 s each on 16 vCPUs (Intel Xeon).", "rev-vdW-DF2 single point on a slab in our DFT code, with a search for lower electronic states (120 atoms): 122 s on 16 vCPUs (AMD EPYC).", "searches for saddles and their ends with a learned potential, and not DFT (145 atoms): 22 s on one shared H100.", "rev-vdW-DF2 force constants of an adsorbate by finite differences in our DFT code, 5 runs (145 atoms): 1,459 to 4,761 s each on 16 vCPUs (AMD EPYC, Intel Xeon)."]}